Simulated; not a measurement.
{"formula": "BaAu12Ga6", "space_group": "R-3m", "property": "electric field gradients and quadrupole couplings", "method": {"name": "r²SCAN", "program": "dft", "known_error": "These runs use's own PAW data, which differ from the ground state's."}, "notes": ["The gradients are for atoms at rest. Vzz is the tensor's principal value of largest size. A coupling is the size of eQVzz/h, for the isotope's tabulated quadrupole moment Q (Stone, IAEA, INDC(NDS)-0833, 2021). A site's number counts its element's sites in the structure's order.", "Spin–orbit coupling is left out, which can move the gradients at and beside Au. In our tests it moved some heavy elements' by next to nothing, and Bi's in Bi₂Se₃ by over half."], "caution": "Some of these results are doubtful; see the notes after them.", "structure": {"cell": {"a": 11.678, "c": 9.371}, "sites": [["Ba", "3a", 0, 0, 0], ["Au", "18g", 0.3802, 0, 0.5], ["Au", "18h", 0.0843, 0.9157, 0.3112], ["Ga", "18h", 0.1408, 0.8592, 0.5935]], "relaxed_in": "r²SCAN", "starting_structure": "a calculated one from the Alexandria database"}, "values": {"sites": {"Ba": {"Vzz_1e21_V_per_m2": -8.35, "asymmetry": 0.0, "isotope": "137Ba", "quadrupole_coupling_size_MHz": 47.6, "highest_NQR_line_MHz": 23.8}, "Au1": {"Vzz_1e21_V_per_m2": 9.12, "asymmetry": 0.11, "Vzz_axis": "at 63° to its shortest bond (to Ga)", "isotope": "197Au", "quadrupole_coupling_size_MHz": 121, "highest_NQR_line_MHz": 60.4}, "Au2": {"Vzz_1e21_V_per_m2": 15.7, "asymmetry": 0.08, "Vzz_axis": "towards a neighbouring Ga", "isotope": "197Au", "quadrupole_coupling_size_MHz": 208, "highest_NQR_line_MHz": 104}, "Ga": {"Vzz_1e21_V_per_m2": 5.05, "asymmetry": 0.29, "isotope": "69Ga", "quadrupole_coupling_size_MHz": 20.9, "highest_NQR_line_MHz": 10.6}}}, "ground_state": {"method": "r²SCAN", "program": "dft", "energy_above_hull_meV_per_atom": 79, "magnetic_order": "none"}, "notes_on_the_results": {"notes": ["By Löwdin's projections in the DFT code, Au1's d orbitals hold 9.63 electrons, and dxy + dx²−y² − (dxz + dyz)/2 − dz² is 0.00, with z along the axis of Vzz; Au2's d orbitals hold 9.69 electrons, and dxy + dx²−y² − (dxz + dyz)/2 − dz² is −0.03, with z along the axis of Vzz. These counts move charge from anions to cations, so they compare only between sites with like neighbours, and to about 0.03 electron. A positive imbalance makes Vzz more positive, but uneven p orbitals, which aren't counted, often outweigh it.", "The gradient at Au1 and Au2 is less sure than the known error says. Those of linear gold(I) were 11 to 38% too small, and those of square-planar gold(III) up to 1.9 mm/s off, most of all where the measured one is near zero.", "At Ba and Ga, a coarser mesh of k-points may change the gradient by up to a quarter, or by 0.04 × 10²¹ V/m² where it is small."]}, "run_times": {"this_property": ["r²SCAN single point with electric field gradients (19 atoms, 9×9×9 k-mesh): 1.9 min on 4 vCPUs (Intel Xeon).", "r²SCAN single point with electric field gradients on a coarser k-mesh as a check (19 atoms, 275 k-points): 71 s on 4 vCPUs (Intel Xeon).", "r²SCAN single point (19 atoms, 275 k-points): 38 s on 16 vCPUs (Intel Xeon).", "Together these used 23 vCPU-minutes."]}}